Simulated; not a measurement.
{"material": "amorphous B₅₁C₄₉ at 1.772 g/cm³", "nominal_atomic_percent": {"B": 51.0, "C": 49.0}, "how_its_cells_were_made": "Learned potentials (NEPs) cooled 6 melts of about 100 atoms (starting temperature 3000 to 3500 K) at 6.6 to 7.6 K/ps, at the stated density. Of several coolings of each, the amorphous one of lowest energy was annealed by the learned potential PET-MAD. The amorphous ones were 6 from NEP89. VASP, in r²SCAN+rVV10 without spin, then relaxed each glass's atoms at 0 K. Springs hindered gas molecules from forming while it was hot. The density is an input. So fast a quench leaves far more dangling bonds than a real film has, and the composition may really crystallise or unmix.", "cells": 6, "density": {"method": "It's an input.", "g_per_cm3": 1.77}, "pressure": {"method": "The static pressure at that density, in r²SCAN+rVV10 by our DFT code.", "known_error": "It was within 1.5 GPa of VASP's in 19 films. It depends on the quench, and isn't a prediction of a deposited film's stress.", "gpa": -3.5}, "thermal_conductivity": {"method": "Calculated by the harmonic theory of Allen and Feldman, in r²SCAN+rVV10 without spin, by our plane-wave PAW DFT code. That relaxed each cell's atoms again at its volume, to 0.003 eV/Å, and found its force constants by perturbation theory, at 500 eV and the k-point (¼, ¼, ¼). They were interpolated to 4×4×4 wavevectors. The long-ranged forces of the Born charges are left out in every cell, where the filled and empty levels at that k-point, which may be a defect's, lie within 0.5 eV, and the levels there are smeared by 0.05 eV. A mode's diffusivity sums its couplings to the others by the heat flux, and we gave that sum's delta function a Gaussian's standard deviation of 2.2 to 2.3 meV, which is four spacings of the lower half of the modes. The modes have Bose–Einstein statistics, and the structure is frozen at every temperature. Anharmonicity, the long free paths of sound waves, any electrons' heat and a film's interfaces are left out.", "known_error": "It failed its check, and can read far too low. For 17 films of silicon nitride, silicon and carbon at room temperature, it gave a median 0.7 of the measured value, and 0.4 to 1.0 for eight in ten. It told them apart no better than one constant does. Hydrogenated silicon came out at a third of the measured value, and a bulk diamond-like carbon at under a tenth. Three carbon films read 0.8 to 1.5 at room temperature, and 0.4 to 0.9 at 100 K.", "numerical_tests": "In tests on ten networks' cells, more k-points moved the value at 300 K by 1% or less, and the Born charges' forces by up to 3%. Twice the atoms raised silicon's by 11%. VASP's force constants, with our own sum, agreed within about 1% in one cell.", "cautions": ["Some of these results are doubtful; see the notes after them."], "at_300_k_w_per_m_k": 1.39, "its_standard_error_over_the_cells": 0.03, "by_cell_at_300_k_w_per_m_k": {"1": 1.39, "2": 1.49, "3": 1.42, "4": 1.28, "5": 1.32, "6": 1.42}, "thermal_diffusivity_at_300_k_mm2_per_s": 0.777, "by_temperature_w_per_m_k": {"100 K": 0.397, "150 K": 0.69, "200 K": 0.964, "250 K": 1.2, "300 K": 1.39, "400 K": 1.65, "500 K": 1.82, "600 K": 1.93}, "notes_on_the_results": {"cautions": ["In every cell, halving or doubling the Gaussian changes the value at 100 K by 10 to 15%."]}}, "minimum_thermal_conductivity": {"method": "Cahill and Pohl's formula, for comparison, with the speeds of sound from Voigt's averages of VASP's r²SCAN+rVV10 elastic constants. For those a learned potential proposed how the ions follow a strain.", "known_error": "For 17 films, the value at 300 K was a median 0.75 of the measured one, and 0.55 to 1.5 for eight in ten. It told them apart no better than one constant does.", "longitudinal_and_transverse_speeds_km_per_s": [10.7, 6.15], "at_300_k_w_per_m_k": 1.6, "at_high_temperature_w_per_m_k": 2.6}, "thermodynamics": {"method": "Our harmonic sums over the same r²SCAN+rVV10 modes of our DFT code, at constant volume.", "known_error": "They weren't checked against measurements. They leave out anharmonicity, expansion, the glass transition and the configurational entropy.", "heat_capacity_j_per_g_k": {"100 K": 0.195, "150 K": 0.396, "200 K": 0.612, "250 K": 0.819, "300 K": 1.01, "400 K": 1.31, "500 K": 1.52, "600 K": 1.68}, "vibrational_entropy_at_300_k_j_per_k_and_mole_of_atoms": 7.72, "zero_point_energy_mev_per_atom": 134.0}, "vibrations": {"method": "Our sums over the same harmonic r²SCAN+rVV10 modes and Allen–Feldman diffusivities of our DFT code, with the cells pooled. A participation ratio is 1 where all atoms share a mode's energy equally.", "known_error": "They weren't checked against measurements. In four cells of various glasses, VASP's wavenumbers agreed within about 5 cm⁻¹ (root mean square). So small a cell describes the lowest band poorly, and overstates a localised mode's participation ratio.", "columns": ["per cent of the modes", "their mean diffusivity in mm²/s", "per cent of the conductivity at 300 K", "their mean participation ratio at Γ"], "by_wavenumber_per_cm": {"0 to 100": [1.0, 2.353, 6.3, 0.16], "100 to 200": [4.7, 1.184, 14.9, 0.39], "200 to 300": [6.5, 0.994, 16.1, 0.46], "300 to 400": [8.4, 0.836, 15.5, 0.46], "400 to 500": [9.9, 0.751, 14.3, 0.47], "500 to 600": [11.4, 0.685, 12.6, 0.49], "600 to 700": [11.1, 0.636, 9.3, 0.49], "700 to 800": [8.6, 0.555, 5.1, 0.46], "800 to 900": [6.5, 0.527, 2.8, 0.39], "900 to 1000": [6.6, 0.41, 1.7, 0.37], "1000 to 1100": [7.2, 0.259, 0.9, 0.31], "1100 to 1200": [7.3, 0.131, 0.3, 0.23], "1200 to 1300": [5.0, 0.065, 0.1, 0.13], "1300 to 1400": [2.8, 0.027, 0.0, 0.07], "1400 to 1500": [2.0, 0.012, 0.0, 0.04], "1500 to 1600": [0.8, 0.003, 0.0, 0.03], "1600 to 1700": [0.1, 0.0, 0.0, 0.02], "2000 to 2100": [0.1, 0.0, 0.0, 0.02], "2100 to 2200": [0.1, 0.0, 0.0, 0.02]}}, "notes_on_the_results": {"remarks": ["The cells that count have small voids, as 3% of their volume lies over 2.5 Å from any atom."]}, "run_times": ["r²SCAN+rVV10 relaxation, perturbation theory and Allen–Feldman sums in our DFT code, 6 runs (98 to 102 atoms): 333 to 438 s each on 16 vCPUs (AMD EPYC)."]}